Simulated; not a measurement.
{"formula": "SrTiO3", "space_group": "I4/mcm", "property": "electric field gradients and quadrupole couplings", "method": {"name": "r²SCAN", "program": "dft", "known_error": "In our tests on 74 crystals, 83 quadrupole couplings of various elements lay typically 10% from the measured ones, and within 25% four times in five, though small ones can be far off."}, "notes": ["The gradients are for atoms at rest. Vzz is the tensor's principal value of largest size. A coupling is the size of eQVzz/h, for the isotope's tabulated quadrupole moment Q (Stone, IAEA, INDC(NDS)-0833, 2021). A site's number counts its element's sites in the structure's order.", "The remaining notes are on the crystal's structure and ground state.", "The gap in r²SCAN is typically 20 to 30% too narrow, by our tests."], "structure": {"cell": {"a": 5.518, "c": 7.827}, "sites": [["Sr", "4b", 0, 0.5, 0.25], ["Ti", "4c", 0, 0, 0], ["O", "4a", 0, 0, 0.25], ["O", "8h", 0.2333, 0.7333, 0]], "relaxed_in": "r²SCAN", "starting_structure": "a calculated one from the Open Quantum Materials Database"}, "values": {"sites": {"Sr": {"Vzz_1e21_V_per_m2": -0.84, "asymmetry": 0.0, "isotope": "87Sr", "quadrupole_coupling_size_MHz": 6.17, "highest_NQR_line_MHz": 1.03}, "Ti": {"Vzz_1e21_V_per_m2": 0.103, "asymmetry": 0.0, "Vzz_axis": "along c (towards a neighbouring O)", "isotope": "49Ti", "quadrupole_coupling_size_MHz": 0.618, "highest_NQR_line_MHz": 0.132}, "O1": {"Vzz_1e21_V_per_m2": 1.67, "asymmetry": 0.0, "isotope": "17O", "quadrupole_coupling_size_MHz": 1.03, "highest_NQR_line_MHz": 0.309}, "O2": {"Vzz_1e21_V_per_m2": 1.68, "asymmetry": 0.03, "isotope": "17O", "quadrupole_coupling_size_MHz": 1.04, "highest_NQR_line_MHz": 0.313}}}, "ground_state": {"method": "r²SCAN", "program": "dft", "energy_above_hull_meV_per_atom": 0, "magnetic_order": "none"}, "notes_on_the_results": {"notes": ["The remaining notes are on the crystal's structure and ground state.", "The crystal's relaxation began in space group Cmcm with 20 atoms in the primitive cell, and ended within 0.03 Å of the higher symmetry of space group I4/mcm."]}, "run_times": {"this_property": ["r²SCAN single point with electric field gradients (10 atoms, 7×7×7 k-mesh): 10 s on 4 vCPUs (AMD EPYC)."]}}